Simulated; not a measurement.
{"formula": "Ag2Cr3NbS8", "space_group": "P2/m", "property": "orbital make-up of the electronic states", "method": {"name": "r²SCAN, with Löwdin's projections of the states", "program": "our DFT code", "known_error": "In our tests on 61 crystals, our DFT code and VASP agreed within 0.05 eV on a centre and 1 point on a share nine times in ten, but another choice of orbitals often changes a share by 10 to 60% of itself, and typically moves a centre by 0.1 eV, or by 0.3 for an early metal's d and 0.7 for a metal's p."}, "notes": ["Our DFT code projects the states on free atoms' orbitals, made orthogonal by Löwdin's method, and our own script averages over energy, so counts and shares are approximate.", "A shell's centre is the mean energy of the middle 80% of its filled states, over all its element's atoms, and its marks are the means around their 10% and 90% points. Its count includes its share of the bonds, so a formally empty shell has one too.", "The shares of the highest filled and the lowest empty state are means over any states that are degenerate with them. Those within 0.3 eV can differ, since a flatter band nearby can outweigh that state.", "The rest of the states lies in shells that aren't named, such as most elements' outer s, or in no orbital, as between the atoms. Most metals' empty p shells aren't projected on, so their neighbours' counts and shares take in part of that weight.", "The remaining notes are on the crystal's structure and ground state.", "r²SCAN can choose the wrong magnetic order, or give one to a crystal that really has none."], "caution": "The crystal's structure or ground state is in some doubt; see the notes after the results.", "structure": {"cell": {"a": 6.003, "b": 6.951, "c": 6.559, "beta": 96.86}, "sites": [["Ag", "1a", 0, 0, 0], ["Ag", "1b", 0, 0.5, 0], ["Cr", "1c", 0, 0, 0.5], ["Cr", "2l", 0.5, 0.2507, 0.5], ["Nb", "1f", 0, 0.5, 0.5], ["S", "2m", 0.3091, 0, 0.3019], ["S", "2n", 0.3152, 0.5, 0.2878], ["S", "4o", 0.1974, 0.2456, 0.7144]], "relaxed_in": "r²SCAN", "starting_structure": "a calculated one from the Materials Project"}, "values": {"filled_shells": {"Ag 4d": {"electrons_per_atom": 9.8, "centre_eV": -3.68, "lower_mark_eV": -5.0, "upper_mark_eV": -2.0}, "Cr 3d": {"electrons_per_atom": 4.7, "centre_eV": -2.41, "lower_mark_eV": -5.7, "upper_mark_eV": -0.8}, "Nb 4d": {"electrons_per_atom": 3.7, "centre_eV": null, "lower_mark_eV": null, "upper_mark_eV": -1.7}, "S 3p": {"electrons_per_atom": 4.6, "centre_eV": -3.3, "lower_mark_eV": -5.4, "upper_mark_eV": -1.0}}, "shares_within_0.3_eV_of_the_valence_band_top_percent": {"S 3p": 68, "Ag 4d": 15, "Cr 3d": 9, "Nb 4d": 3, "the rest": 5}, "shares_within_0.3_eV_of_the_conduction_band_bottom_percent": {"Nb 4d": 60, "S 3p": 19, "Cr 3d": 14, "Ag 4d": 1, "the rest": 7}, "shares_of_the_highest_filled_state_percent": {"S 3p": 83, "Ag 4d": 14, "the rest": 3}, "shares_of_the_lowest_empty_state_percent": {"Nb 4d": 65, "Cr 3d": 18, "S 3p": 12, "the rest": 6}}, "ground_state": {"method": "r²SCAN", "program": "our DFT code", "energy_above_hull_meV_per_atom": 38, "magnetic_order": "antiferromagnetic"}, "notes_on_the_results": {"notes": ["Part of Nb 4d lies far down, among the s bands, which pull its lower mark down to −10.5 eV, and can pull its centre too, which comes out at −4.35 eV, so neither is given as a value.", "Energies are from the valence-band top, and states are counted down to −12 eV, or −17 for Cr 3d, Nb 4d and S 3p. A shell may have gaps between its marks, so its centre is a mean and needn't be a level. Weight in a distant band can pull a mark far out, and the centre too.", "The remaining notes are on the crystal's structure and ground state.", "Another structure of this formula, one from the Materials Project in space group C2, lies 27 meV per atom below the crystal.", "Without a U, the gap in r²SCAN of a compound with moments on an open d shell can be several times too narrow."]}, "run_times": {"this_property": ["Our DFT code, r²SCAN single point with density of states (28 atoms, 45 k-points, 360-point k-mesh for the density of states, spin-polarised): 1.7 min on 16 vCPUs (Intel Xeon)."]}}